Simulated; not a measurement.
{"formula": "AgAl3As2Te2", "space_group": "P-4m2", "property": "point defect", "of": {"defect": "Te vacancy"}, "method": {"name": "r²SCAN+rVV10 supercell at one k-point, searched from several starting structures in PBEsol, corrected for its size, and set against HSE06's band edges", "program": "VASP 6.6.1, with our DFT code for the band edges and the permittivity, and pydefect 0.10.1 for the correction", "known_error": "Seven anion vacancies' levels were 0.6 eV from measured ones on average; formation energies were 0.5 eV off for Schottky and Frenkel pairs, nearly all in halides, and a like calculation of neutral oxygen vacancies was 0.8 eV off."}, "notes": ["Charges from +2 to −2 were calculated, in a supercell of 64 atoms whose images lie 11.7 Å apart. There, at one mean-value k-point, away from Γ, VASP relaxed 16 defect structures with PBEsol, and then, with r²SCAN+rVV10, the best at each charge that the defect held. A relaxation stops, often at its first step in the second functional, once it is predicted to gain under 4 meV more in the first or 8 meV in the second, and that gain is counted. One that runs out of steps may have up to 50 meV left. The size correction (after Kumagai and Oba) uses a static permittivity of 9.8.", "The remaining notes are on the crystal's structure and ground state.", "r²SCAN+rVV10 puts Cu's and Ag's filled d levels too high, so such a compound's gap is typically 0.6 to 1.1 eV too narrow, and can close."], "caution": "Some of these results are doubtful; see the notes after them.", "values": {"host_band_gap_eV": 1.53, "stable_charges": [0, -1, -2], "further_charges_may_be_stable": true, "transition_levels": [{"charges": "0/-1", "above_valence_band_eV": 0.75, "below_conduction_band_eV": 0.78}, {"charges": "-1/-2", "above_valence_band_eV": 1.35, "below_conduction_band_eV": 0.19}], "formation_energy_with_fermi_level_at_valence_band_top_eV": {"+2": 2.27, "+1": 1.63, "0": 1.38, "-1": 2.13, "-2": 3.48}, "formation_energy_with_fermi_level_in_mid_gap_eV": 1.37, "growth_for_these_energies": {"favours_the_defect": "most", "chemical_potentials_from_elements_at_0_K_eV": {"Te": -0.55}, "in_equilibrium_with": ["the phases into which the crystal would decompose, in its place", "elemental Ag", "solid AgAlTe₂ from the Materials Project", "solid Al₂Te₃ from the Materials Project"]}, "opposite_growth": {"chemical_potentials_from_elements_at_0_K_eV": {"Te": -0.07}, "in_equilibrium_with": ["the phases into which the crystal would decompose, in its place", "elemental As", "solid AlAs from the Materials Project", "solid Al₂Te₃ from the Materials Project"], "adds_to_formation_energy_eV": 0.49}, "unpaired_electrons": {"0": 0, "-1": 1, "-2": 0}, "capture_of_a_carrier": {"charge_before": 0, "captures": "electron", "zero_phonon_line_eV": 0.78, "relaxation_energy_eV": 0.21, "mean_phonon_energy_meV": 24, "huang_rhys_factor": 8.8, "classical_barrier_to_nonradiative_capture_eV": 0.4, "emission_peak_if_radiative_eV": 0.58, "emission_width_at_300_K_eV": 0.25}}, "structure": {"cell": {"a": 4.123, "c": 12.369}, "sites": [["Ag", "1a", 0, 0, 0], ["Al", "1d", 0, 0, 0.5], ["Al", "2f", 0.5, 0.5, 0.2775], ["As", "2g", 0, 0.5, 0.3886], ["Te", "2g", 0, 0.5, 0.8522]], "relaxed_in": "r²SCAN+rVV10", "starting_structure": "a calculated one, made by putting other elements into a structure from the Materials Project or the Crystallography Open Database and relaxing it with the learned potential PET-OMat"}, "ground_state": {"method": "r²SCAN+rVV10", "program": "our DFT code", "energy_above_hull_meV_per_atom": 32, "magnetic_order": "none"}, "notes_on_the_results": {"notes": ["Aligned by the mean electrostatic potential, HSE06's valence-band top lies 0.30 eV below r²SCAN+rVV10's, and its conduction-band bottom 0.13 eV above r²SCAN+rVV10's, whose gap is 1.10 eV with the supercell's settings. These values leave out spin–orbit coupling, which narrows the ground state's gap by 0.03 eV. Unless it is said below, a deep level stays put while those edges move, so its depth changes by that edge's shift.", "No positive state was found to be stable in the gap (though the crossing (+1/0) lies only 0.25 eV inside the valence band).", "At a charge of 0, one Ag atom nearby moves 2.3 Å towards the site, and then has 1 Ag at 2.63 Å, 2 Al at 2.68 to 2.71 Å and 1 Te at 2.72 Å, while one other Ag atom moves 2.3 Å towards the site. At a charge of −1, with one unpaired electron and 62% of the atoms' spin on two Al and two Ag, one Ag atom nearby moves 2.1 Å towards the site, and then has 1 Ag at 2.59 Å, 2 Al at 2.66 to 2.71 Å and 1 Te at 2.70 Å, while one other Ag atom moves 2.1 Å towards the site. At a charge of −2, one Ag atom nearby moves 2.0 Å towards the site, and then has 1 Ag at 2.56 Å, 2 Al at 2.62 to 2.68 Å and 1 Te at 2.69 Å, while one other Ag atom moves 2.0 Å towards the site.", "These energies put the crystal 32 meV per atom above its competing phases of other formulas, so it is taken as level with them, which narrows the chemical potentials' range or fixes them.", "At a charge of 0 the defect can capture an electron from the conduction-band bottom, which frees 0.78 eV. The atoms then move, by 4.1 amu^½ Å in mass-weighted distance, and give 0.21 eV to phonons, so the emission peaks at 0.58 eV. Of that relaxation, 0.03 eV is the correction for the cell's size, mostly for the ions' polarisation beyond it. The motion and its forces are only those within the cell. By the forces that set off that motion, the phonons' mean energy is 24 meV, and so the Huang–Rhys factor is 8.8. That makes the band 0.16 eV wide at half its height in the cold, and 0.25 eV at 300 K. The two states' parabolas cross 0.40 eV up, which is the classical barrier to capture without light. Any error in HSE06's gap passes into these energies. Stiff modes rule the phonons' mean energy, so the Huang–Rhys factor is a lower bound. In our tests in GaN, this method's emission peaks were 0.15 to 0.9 eV too low.", "That near the conduction-band bottom, and at so high a charge, (−1/−2) may not lie in the gap at all, given the error of the correction for the cell's size.", "The charge +1 would be stable if its energy weren't taken to move with the valence-band top from r²SCAN to HSE06. In our runs HSE06 gave about two thirds of such defects a positive charge, so any level near that band may be wrong, and +1 may be stable.", "At a charge of +2 and +1, where it isn't stable, the last carriers may be the band's own, which only so small a cell holds near the defect. Only the nearest neighbours are listed, so longer bonds may be left out."]}, "run_times": {"this_property": ["Our DFT code, r²SCAN single point, 2 runs (8 atoms): 10 s (50 k-points) and 10 s (243 k-points) on 4 vCPUs.", "Our DFT code, r²SCAN single point with band energies, 2 runs (8 atoms, 50 k-points): 9 s (bands at 10 k-points) and 12 s (bands at 42 k-points) on 4 vCPUs (AMD EPYC).", "Our DFT code, HSE06 single point with band energies (8 atoms, 147 k-points, bands at 3 k-points): 1.8 min on 16 vCPUs (AMD EPYC).", "Our DFT code, r²SCAN single point with band energies (8 atoms, 147 k-points, bands at 4 k-points): 8 s on 4 vCPUs (AMD EPYC).", "Our DFT code, r²SCAN DFPT Γ-point phonons, permittivity and Born charges with their ground state (8 atoms, 128 k-points, 432-point k-mesh for the density and further k-points of its own for the field's response): 54 s on 16 vCPUs (AMD EPYC).", "pydefect, finite-size charge corrections, 18 runs: 2 to 3 s each on 4 vCPUs, summing to 38 s.", "Its runs, timed or not, include those on the perfect crystal, and any on an element, but not those behind its hull of competing phases."]}}